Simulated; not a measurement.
{"formula": "AcScO3", "space_group": "Imma", "property": "refractive index and optical absorption", "method": {"name": "r²SCAN by independent particles, moved to HSE06's gap, without excitons, local fields, phonons or spin–orbit coupling", "program": "dft", "known_error": "In our tests on 54 crystals with direct gaps over 1.2 eV, it missed the refractive index measured below the gap by 3% on average, while Abbe numbers were about a quarter too high, and absorption near the edge was often only half the measured."}, "notes": ["The remaining notes are on the crystal's structure and ground state.", "The gap in r²SCAN is typically 20 to 30% too narrow, by our tests."], "structure": {"cell": {"a": 5.786, "b": 8.199, "c": 5.847}, "sites": [["Sc", "4a", 0, 0, 0], ["Ac", "4e", 0, 0.25, 0.4903], ["O", "4e", 0, 0.25, 0.9149], ["O", "8g", 0.25, 0.0478, 0.25]], "relaxed_in": "r²SCAN", "starting_structure": "a calculated one from the Alexandria database"}, "values": {"refractive_index_at_long_wavelengths": 2.05, "electronic_permittivity": 4.19, "refractive_index_at_589_nm": 2.08, "refractive_index_at_589_nm_by_polarisation": {"along a": 2.07, "along b": 2.07, "along c": 2.1}, "birefringence_at_long_wavelengths": 0.03, "birefringence_at_589_nm": 0.031, "abbe_number": 44, "onset_of_direct_absorption_at_1_per_μm_eV": 6.0, "onset_above_band_gap_eV": 0.28, "onset_of_direct_absorption_at_10_per_μm_eV": 6.3, "direct_absorption_at_589_nm_per_μm": 0, "efficiency_of_an_ideal_solar_cell_0.5_μm_thick_by_direct_absorption_percent": 0.0}, "ground_state": {"method": "r²SCAN", "program": "dft", "energy_above_hull_meV_per_atom": 0, "magnetic_order": "none"}, "notes_on_the_results": {"notes": ["Every transition is moved up by 1.11 eV, which makes the least direct gap 5.72 eV, as in HSE06. That is also its band gap.", "The transition across r²SCAN's least direct gap, at Γ, is weak: its Kane energy 2|p|²/m is 0.08 eV, as a mean over polarisations (0.23 along a, 0.00 along b and 0.00 along c). The first transition at that point whose mean Kane energy is 1 eV or more lies 0.40 eV higher.", "Some polarisation reaches 1 per μm at 5.95 eV, and at 6.04 eV all of them do, a spread of 0.09 eV. By axis, it is first reached at 5.95 eV along a, 6.01 eV along b and 6.04 eV along c.", "Up to 13 eV, the mean ε₂, smoothed by 0.1 eV, has peaks of 7.0 at 7.7 eV, 7.2 at 9.2 eV and 6.6 at 10.8 eV.", "The onsets share the error of HSE06's gap. In our tests on crystals other than halides to which it gave 4 to 6 eV, HSE06 missed 14 measured band gaps by 0.4 eV on average, nearly always too narrow, and 28 edges of absorption by as much, either way."]}, "run_times": {"this_property": ["HSE06 single point with band energies (10 atoms, 48 k-points, bands at 5 k-points): 18 s on 16 vCPUs (Intel Xeon).", "r²SCAN single point with independent-particle optics, 2 runs (10 atoms, 5×5×5 k-mesh): 18 s (1 k-point for the optics, 54 empty bands) and 3.4 min (65 empty bands, k·p interpolation between the k-points) on 4 vCPUs (Intel Xeon).", "Together these used 20 vCPU-minutes."]}}